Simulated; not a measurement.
{"formula": "LaY3Sc4O12", "space_group": "Pm", "property": "lattice thermal conductivity", "of": {"temperature_K": 300}, "method": {"name": "the phonons' Boltzmann equation with three-phonon, four-phonon and isotope scattering, and wave-like tunnelling between branches, on forces from r²SCAN", "program": "The DFT code, phono3py 4.13 and FourPhonon 1.3, with our own scripts for the force constants", "known_error": "In our test of r²SCAN near 300 K on 44 crystals that are bonded in three dimensions, it lay typically 13% above single crystals' measured values and 50% above polycrystals', and one in ten was off by a factor of 2."}, "notes": ["La and Y are ordered here on sites with like surroundings, over which a real sample may mix them at random. The conductivity is the ordered model's. Scattering by disorder is left out, so the disordered alloy's may be several times lower, above all where it mixes unlike masses.", "The conductivity is a mean over directions, for the perfect lattice as it is at 0 K, whether or not that survives to this temperature.", "The force constants were fitted to the forces in 142 randomly displaced supercells, with Born charges found by perturbation theory with r²SCAN.", "The strongest bonds set the cubic forces' share, which says little of a loosely held atom.", "The carriers' medians are weighted by the heat that each mode carries, and that of the free path needn't be the product of the other two. These medians follow whichever modes still carry the heat, so more scattering can raise them.", "Branches are counted from the lowest at each wavevector.", "The phonons' mesh has 315 wavevectors, and a listed mode's share of the heat is that of all its equivalent wavevectors together. The modes nearest Γ also stand for the longer waves that the mesh misses, so their shares, and those of the lowest frequencies, depend on the mesh.", "Tunnelling between branches is in the conductivity, and is left out of the shares of the heat and of the medians.", "An element's sites are numbered in the order in which the structure lists them.", "Wavevectors q are in the reciprocal axes of the conventional cell.", "The remaining notes are on the crystal's structure and ground state.", "The gap in r²SCAN is typically 20 to 30% too narrow, by our tests."], "structure": {"cell": {"a": 5.485, "b": 7.959, "c": 5.741, "beta": 90.03}, "sites": [["La", "1a", -0.0026, 0, -0.0031], ["Y", "1a", 0.4645, 0, 0.5071], ["Y", "1b", 0.5029, 0.5, 0.3874], ["Y", "1b", 0.9655, 0.5, 0.8802], ["Sc", "2c", 0.4833, 0.255, 0.9462], ["Sc", "2c", 0.9872, 0.2538, 0.4437], ["O", "1a", 0.5825, 0, 0.8931], ["O", "1a", 0.8588, 0, 0.4116], ["O", "1b", 0.115, 0.5, 0.5], ["O", "1b", 0.3539, 0.5, 0.0059], ["O", "2c", 0.1847, 0.1944, 0.7431], ["O", "2c", 0.3008, 0.1888, 0.2579], ["O", "2c", 0.6844, 0.3206, 0.645], ["O", "2c", 0.7941, 0.3178, 0.139]], "relaxed_in": "r²SCAN", "starting_structure": "a calculated one from the Materials Project"}, "values": {"conductivity_W_per_m_K": 3.0, "conductivity_by_axis_W_per_m_K": {"a": 3.0, "b": 2.8, "c": 3.1}, "isotopically_pure_conductivity_W_per_m_K": 3.0, "conductivity_in_100_nm_grains_W_per_m_K": 2.2, "conductivity_by_axis_within_one_100_nm_grain_W_per_m_K": {"a": 2.3, "b": 2.2, "c": 2.3}, "frequency_below_which_heat_is_carried_in_100_nm_grains_cm-1": {"50%": 74, "90%": 327}, "percent_of_heat_by_the_lowest_three_branches_in_100_nm_grains": 65, "lattice_thermal_diffusivity_mm2_per_s": 1.1, "isochoric_heat_capacity_MJ_per_m3_K": 2.63, "heat_carriers": {"median_free_path_nm": 32, "median_speed_km_per_s": 3.7, "median_lifetime_ps": 8.0, "percent_of_heat_capacity_that_carries_half_the_heat": 0.28}, "frequency_below_which_heat_is_carried_cm-1": {"50%": 63, "90%": 277}, "percent_of_heat_by_frequency_cm-1": {"0 to 50": 29, "50 to 100": 47, "100 to 150": 4, "150 to 200": 4, "200 to 250": 4, "250 to 300": 4, "300 to 350": 3, "350 to 400": 2, "over 400": 4}, "percent_of_heat_by_branch": {"1": 22, "2": 24, "3": 30, "4": 1, "5": 1, "6": 0, "7 to 60": 22}, "modes_that_carry_the_most_heat": [{"branch": 3, "at": "q = (0, 0, 1/7)", "equivalent_wavevectors": 2, "frequency_cm-1": 64, "speed_km_per_s": 7.1, "lifetime_ps": 20, "percent_of_heat": 8.8}, {"branch": 3, "at": "q = (1/9, 0, 0)", "equivalent_wavevectors": 2, "frequency_cm-1": 51, "speed_km_per_s": 7.3, "lifetime_ps": 19, "percent_of_heat": 6.6}, {"branch": 1, "at": "q = (0, 1/5, 0)", "equivalent_wavevectors": 2, "frequency_cm-1": 33, "speed_km_per_s": 3.8, "lifetime_ps": 33, "percent_of_heat": 4.3}, {"branch": 3, "at": "q = (0, 1/5, 0)", "equivalent_wavevectors": 2, "frequency_cm-1": 55, "speed_km_per_s": 5.9, "lifetime_ps": 12, "percent_of_heat": 3.9}, {"branch": 3, "at": "q = (0, 1/5, 1/7)", "equivalent_wavevectors": 4, "frequency_cm-1": 86, "speed_km_per_s": 6.1, "lifetime_ps": 5.7, "percent_of_heat": 3.1}, {"branch": 1, "at": "q = (1/9, 0, 0)", "equivalent_wavevectors": 2, "frequency_cm-1": 27, "speed_km_per_s": 3.8, "lifetime_ps": 29, "percent_of_heat": 2.8}, {"branch": 2, "at": "q = (0, 0, 1/7)", "equivalent_wavevectors": 2, "frequency_cm-1": 37, "speed_km_per_s": 4.3, "lifetime_ps": 17, "percent_of_heat": 2.7}, {"branch": 3, "at": "q = (1/9, 1/5, 0)", "equivalent_wavevectors": 4, "frequency_cm-1": 74, "speed_km_per_s": 5.9, "lifetime_ps": 5.3, "percent_of_heat": 2.6}], "heat_capacity_weighted_anharmonic_linewidth_percent_of_frequency": 3.5, "cubic_forces_at_classical_thermal_displacements_percent_of_harmonic": 14, "four_phonon_percent_of_heat_carrying_phonons_scattering": 13, "tunnelling_percent_of_conductivity": 20}, "ground_state": {"method": "r²SCAN", "program": "dft", "energy_above_hull_meV_per_atom": 20, "magnetic_order": "none"}, "notes_on_the_results": {"notes": ["The conductivity would be 14% higher without four-phonon scattering, and unchanged in the relaxation-time approximation.", "Our own correction for the longest sound waves, which phono3py's mesh samples poorly, gives 18% of the conductivity.", "The grains' walls are taken to scatter every phonon. The conductivity in grains includes 0.61 W/(m K) of tunnelling, which was calculated again with the walls' scattering added to the modes' widths. The values by axis within one grain include tunnelling.", "Tunnelling isn't calculated again for the mean values without four-phonon scattering and with one isotope of each element, but is held at 0.61 W/(m K).", "By the fitted force constants, the lowest optical mode at Γ is 97 cm⁻¹, with 47% of its kinetic energy on Y (20% on Y3 and 19% on Y2), 33% on O (16% on O5), 11% on La and 10% on Sc; and the lowest mode of the waves that double the cell, at q = (1/2, 0, 1/2), is 45 cm⁻¹, moving the atoms mostly along b, with 60% of its kinetic energy on Y (30% on Y2 and 27% on Y1), 24% on O (11% on O7 and 11% on O6) and 10% on Sc. A mode can be low because its atoms are heavy, so these shares needn't show which atom is held most loosely.", "A separate calculation of its harmonic spectrum, by frozen waves, found no imaginary mode at its own wavevectors."]}, "run_times": {"this_property": ["Drawing of randomly displaced supercells: 3 s on 4 vCPUs (AMD EPYC).", "r²SCAN single point, 129 runs: from 17 s (60 atoms, 6 k-points) to 3.0 min (100 atoms, 2×2×2 k-mesh) on 4 vCPUs, summing to 95 min.", "r²SCAN single point, 17 runs: from 6 s (80 atoms, 4 k-points) to 21 s (100 atoms, 6 k-points) on 16 vCPUs, summing to 3.4 min.", "r²SCAN DFPT permittivity and Born charges with their ground state (20 atoms, 36 k-points, further k-points of its own for the field's response): 51 s on 4 vCPUs (Intel Xeon 6975P-C).", "phono3py and FourPhonon, phonon Boltzmann transport with three-phonon scattering and randomly sampled four-phonon processes, after a fit of force constants to given forces (20 atoms, 315 three-phonon q-points): 13 min on 16 vCPUs (Intel Xeon).", "Together these used 11 vCPU-hours."]}}